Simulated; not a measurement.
{"formula": "NiPt7Cu4", "space_group": "P-3m1", "property": "orbital make-up of the electronic states", "method": {"name": "r²SCAN, with Löwdin's projections of the states", "program": "our DFT code", "known_error": "In our tests on 61 crystals, our DFT code and VASP agreed within 0.05 eV on a centre and 1 point on a share nine times in ten, but another choice of orbitals often changes a share by 10 to 60% of itself, and typically moves a centre by 0.1 eV, or by 0.3 for an early metal's d and 0.7 for a metal's p."}, "notes": ["Our DFT code projects the states on free atoms' orbitals, made orthogonal by Löwdin's method, and our own script averages over energy, so counts and shares are approximate.", "A shell's centre is the mean energy of the middle 80% of its filled states, over all its element's atoms, and its marks are the means around their 10% and 90% points. Its count includes its share of the bonds, so a formally empty shell has one too.", "Energies are from the Fermi level, and states are counted down to −12 eV. A shell may have gaps between its marks, so its centre is a mean and needn't be a level. Weight in a distant band can pull a mark far out, and the centre too.", "Densities of states are of both spins, and are converged to about 5%, except beside narrow peaks and in dips. Those at the Fermi level are averaged over about 0.1 eV, so beside a steep edge they take in its tail.", "The rest of the states lies in shells that aren't named, such as most elements' outer s, or in no orbital, as between the atoms. Most metals' empty p shells aren't projected on, so their neighbours' counts and shares take in part of that weight.", "These states are calculated without spin–orbit coupling, which would split Pt 5d.", "The remaining notes are on the crystal's structure and ground state.", "r²SCAN can give a metal moments that are too large, or that the real one lacks, and can choose the wrong order."], "caution": "The crystal's structure or ground state is in some doubt; see the notes after the results.", "values": {"filled_shells": {"Ni 3d": {"electrons_per_atom": 8.7, "centre_eV": -2.41, "lower_mark_eV": -4.6, "upper_mark_eV": -0.9}, "Pt 5d": {"electrons_per_atom": 9.0, "centre_eV": -3.44, "lower_mark_eV": -6.0, "upper_mark_eV": -0.8}, "Cu 3d": {"electrons_per_atom": 9.8, "centre_eV": -2.33, "lower_mark_eV": -4.1, "upper_mark_eV": -1.0}}, "states_at_the_fermi_level_per_eV_per_atom": 0.6, "mean_states_per_eV_per_atom_in_ranges_from_the_fermi_level": {"−1.5 to 0 eV": 1.41, "−0.3 to 0 eV": 0.87, "0 to 0.3 eV": 0.63, "0 to 1.5 eV": 0.41}, "shares_at_the_fermi_level_percent": {"Pt 5d": 67, "Cu 3d": 13, "Ni 3d": 7, "the rest": 13}, "states_at_the_fermi_level_per_eV_per_atom_of_its_element": {"Ni 3d": 0.52, "Pt 5d": 0.69, "Cu 3d": 0.24}}, "structure": {"cell": {"a": 2.721, "c": 25.979}, "sites": [["Ni", "1a", 0, 0, 0], ["Pt", "1b", 0, 0, 0.5], ["Pt", "2c", 0, 0, 0.2432], ["Pt", "2d", "1/3", "2/3", 0.0799], ["Pt", "2d", "1/3", "2/3", 0.3369], ["Cu", "2d", "1/3", "2/3", 0.5819], ["Cu", "2d", "1/3", "2/3", 0.8376]], "relaxed_in": "r²SCAN", "starting_structure": "a calculated one from the Alexandria database"}, "ground_state": {"method": "r²SCAN", "program": "our DFT code", "energy_above_hull_meV_per_atom": 23, "magnetic_order": "ferromagnetic", "kind_of_order_is_decided_in_this_method": false}, "notes_on_the_results": {"notes": ["Within 1.5 eV of the Fermi level the density of states, per eV and atom and averaged over about 0.1 eV, is highest (2.00) at −1.15 eV. Within 1.5 eV of the Fermi level it is lowest (0.29) at the upper end of that range.", "The remaining notes are on the crystal's structure and ground state.", "The magnetic order is undecided, since the lowest states are too close to rank with confidence."]}, "run_times": {"this_property": ["Our DFT code, r²SCAN single point with density of states (12 atoms, 675 k-points, 2,352-point k-mesh for the density of states, spin-polarised): 1.7 min on 16 vCPUs (Intel Xeon)."]}}